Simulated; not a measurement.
{"formula": "C8H10Br2", "space_group": "C2/c", "property": "band gap", "method": {"name": "HSE06, without phonons or spin–orbit coupling, but for the values that name the coupling", "program": "dft", "known_error": "In our tests on crystals of molecules or rare-gas atoms, HSE06's gap was 2 to 4.6 eV narrower than our G₀W₀'s and 3.8 narrower than one measured band gap, though 0.3 above one edge of absorption."}, "notes": ["HSE06's band edges were sought on its k-mesh, at points where the ground state's bands lie at or near their edges, and where its own levels pointed to a narrower gap. So a place that symmetry doesn't fix is usually taken from those bands, and is only rough.", "Coordinates of k are in the reciprocal axes of the conventional cell."], "structure": {"cell": {"a": 18.953, "b": 4.45, "c": 12.463, "beta": 128.63}, "sites": [["C", "8f", 0.0093, 0.1944, 0.1233], ["C", "8f", 0.0661, -0.0004, 0.9061], ["C", "8f", 0.088, 0.2562, 0.2444], ["C", "8f", 0.1289, 0.163, 0.3873], ["H", "8f", 0.0041, 0.2942, 0.4671], ["H", "8f", 0.0413, 0.2086, 0.8479], ["H", "8f", 0.1078, 0.0641, 1.0144], ["H", "8f", 0.1566, 0.3626, 0.4534], ["H", "8f", 0.1872, 0.0188, 0.4257], ["Br", "8f", 0.1713, 0.5057, 0.2428]], "relaxed_in": "r²SCAN+rVV10", "starting_structure": "a measured one from the Crystallography Open Database"}, "values": {"band_gap_eV": 5.14, "gap_type": "indirect, but nearly direct", "valence_top_at": "near k = (0.03, 0.54, −0.01)", "conduction_bottom_at": "near k = (0.7, 0.39, −0.7)", "least_direct_gap_eV": 5.17, "least_direct_gap_at": "near k = (0.67, 0.44, −0.67)", "band_gap_with_spin_orbit_eV": 5.13}, "ground_state": {"method": "r²SCAN+rVV10", "program": "dft", "energy_above_hull_meV_per_atom": 158, "band_gap_eV": 4.2, "magnetic_order": "none"}, "notes_on_the_results": {"notes": ["At their nearest, the two edges' k-points lie 0.18 Å⁻¹ apart.", "The gap with spin–orbit coupling is HSE06's, less the 0.01 eV that the coupling takes from the gap in r²SCAN on this structure.", "The remaining notes are on the crystal's structure and ground state.", "Its volume ends 8% smaller than in the measured structure from which it began. The calculation leaves out thermal and zero-point expansion."]}, "run_times": {"this_property": ["HSE06 single point with band energies (40 atoms, 24 k-points, bands at 6 k-points): 17 s on 16 vCPUs (AMD EPYC).", "r²SCAN single point (40 atoms, 24 k-points): 11 s on 4 vCPUs (AMD EPYC).", "r²SCAN single point (40 atoms, 96 k-points): 6 s on 16 vCPUs (AMD EPYC).", "r²SCAN single point with band energies, 3 runs (40 atoms, 24 k-points): from 5 s (bands at 15 k-points) to 9 s (bands at 47 k-points) on 16 vCPUs (AMD EPYC), summing to 22 s.", "r²SCAN+SOC single point with band energies (40 atoms, 24 k-points, with a search for the band edges over many further k-points): 13 s on 16 vCPUs (AMD EPYC).", "Together these used 16 vCPU-minutes.", "Of these, the runs added for a study of the band edges with spin–orbit coupling (methods run: r²SCAN, r²SCAN+SOC) used 12 vCPU-minutes.", "A calculation may also rest on runs that weren't added for it."]}}